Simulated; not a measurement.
{"formula": "MgMnV(PO4)2F2", "space_group": "P-1", "property": "electric field gradients and quadrupole couplings", "method": {"name": "r²SCAN+U (U = 1.7 eV on Mn and 1 eV on V)", "program": "dft", "known_error": "In our tests on 74 crystals, none a known magnet or with a U, 83 quadrupole couplings lay typically 10% from the measured ones, but small ones can be far off, and in four salts with nearly degenerate d orbitals Fe's Mössbauer splittings were mostly 1.6 to 3 times too large."}, "notes": ["The gradients are for atoms at rest. Vzz is the tensor's principal value of largest size. A coupling is the size of eQVzz/h, for the isotope's tabulated quadrupole moment Q (Stone, IAEA, INDC(NDS)-0833, 2021). A site's number counts its element's sites in the structure's order.", "The gradients are those of the magnetic state, whose order, uneven filling of the orbitals or slight distortion can give a site a gradient or an asymmetry that the structure's symmetry forbids. Where it makes a site's atoms differ, the largest is given. An NQR line leaves out the hyperfine field of that order, which would split it.", "The remaining notes are on the crystal's structure and ground state.", "In our tests on oxides, the gap in r²SCAN with a U missed measured ones by 0.5 eV on average, and was about as often too wide as too narrow.", "r²SCAN+U can choose the wrong magnetic order, or give one to a crystal that really has none."], "caution": "The crystal's structure or ground state is in some doubt; see the notes after the results.", "structure": {"cell": {"a": 5.205, "b": 5.374, "c": 7.269, "alpha": 69.09, "beta": 70.59, "gamma": 89.32}, "sites": [["Mg", "1a", 0, 0, 0], ["Mn", "1c", 0, 0.5, 0], ["V", "1f", 0.5, 0, 0.5], ["P", "2i", 0.389, 0.6331, 0.2519], ["O", "2i", 0.1764, 0.6901, 0.1443], ["O", "2i", 0.318, 0.2816, 0.9099], ["O", "2i", 0.3466, 0.3351, 0.3884], ["O", "2i", 0.346, 0.8175, 0.3823], ["F", "2i", 0.1693, 0.8909, 0.7505]], "relaxed_in": "r²SCAN+U (U = 1.7 eV on Mn and 1 eV on V)", "starting_structure": "a calculated one from the Materials Project"}, "values": {"sites": {"Mg": {"Vzz_1e21_V_per_m2": 1.44, "asymmetry": 0.19, "isotope": "25Mg", "quadrupole_coupling_size_MHz": 6.92, "highest_NQR_line_MHz": 2.06}, "Mn": {"Vzz_1e21_V_per_m2": 5.98, "asymmetry": 0.21, "isotope": "55Mn", "quadrupole_coupling_size_MHz": 47.7, "highest_NQR_line_MHz": 14.2}, "V": {"Vzz_1e21_V_per_m2": -2.87, "asymmetry": 0.38, "Vzz_axis": "towards a neighbouring O", "isotope": "51V", "quadrupole_coupling_size_MHz": 3.6, "highest_NQR_line_MHz": 0.761}, "P": {"Vzz_1e21_V_per_m2": 2.16, "asymmetry": 0.47}, "O1": {"Vzz_1e21_V_per_m2": 9.77, "asymmetry": 0.3, "isotope": "17O", "quadrupole_coupling_size_MHz": 6.05, "highest_NQR_line_MHz": 1.78}, "O2": {"Vzz_1e21_V_per_m2": 9.55, "asymmetry": 0.31, "isotope": "17O", "quadrupole_coupling_size_MHz": 5.91, "highest_NQR_line_MHz": 1.74}, "O3": {"Vzz_1e21_V_per_m2": 10.7, "asymmetry": 0.06, "isotope": "17O", "quadrupole_coupling_size_MHz": 6.6, "highest_NQR_line_MHz": 1.98}, "O4": {"Vzz_1e21_V_per_m2": 9.44, "asymmetry": 0.16, "isotope": "17O", "quadrupole_coupling_size_MHz": 5.84, "highest_NQR_line_MHz": 1.74}, "F": {"Vzz_1e21_V_per_m2": 9.01, "asymmetry": 0.55}}}, "ground_state": {"method": "r²SCAN+U", "program": "dft", "energy_above_hull_meV_per_atom": 50, "magnetic_order": "antiferromagnetic"}, "notes_on_the_results": {"notes": ["By Löwdin's projections, V's d orbitals hold 3.00 electrons, and dxy + dx²−y² − (dxz + dyz)/2 − dz² is −0.28, with z along the axis of Vzz. These counts move charge from anions to cations, so they compare only between sites with like neighbours, and to about 0.03 electron. A positive imbalance makes Vzz more positive, but uneven p orbitals, which aren't counted, often outweigh it.", "The remaining notes are on the crystal's structure and ground state.", "The electrons with a U may settle in several states, and this is the lowest that a search found in this cell."]}, "run_times": {"this_property": ["r²SCAN+U single point with electric field gradients (30 atoms, 120 k-points, spin-polarised): 48 s on 16 vCPUs (AMD EPYC).", "r²SCAN+U single point (30 atoms, 120 k-points, spin-polarised): 65 s on 16 vCPUs (AMD EPYC).", "Together these used 30 vCPU-minutes."]}}